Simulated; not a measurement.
{"step": "Ni(tmeda)Cl2* → Ni(CH3N(CH3)CH2CHN(CH3)CH3)Cl2* + H*", "covered_by": "CH3CH(CH2)CH3*, 5 in the cell, or 3.0 a nm²", "abbreviations": {"CH3CH(CH2)CH3": "isobutyl, C4H9", "tmeda": "tetramethylethylenediamine, C6H16N2"}, "face": "NiAl(110)", "about": "Part of a network of reactions for the thermal atomic layer deposition of NiAl on itself. The slab was cut from the crystal at rev-vdW-DF2's lattice (a = 2.881 Å), and is 6.2 Å thick, with its lowest 50% of atoms held and Al and Ni outermost. In rev-vdW-DF2 it had the lowest surface energy of 8 endings of 5 low-index faces that aren't polar, each in its smallest cell, at chemical potentials midway between those of the film's equilibria with its two neighbouring solids. In rev-vdW-DF2's tests of this slab with Cl, CO and an adatom, a finer k-mesh than the energies' moved an energy of adsorption by up to 0.02 eV (1.2%), a wider cell (where the site was the same) by 0.01 eV (1.1%), and more held layers by 0.04 eV (2.9%), where the percentages are of those energies' mean size.", "method": "Plane-wave PAW DFT in our DFT code. rev-vdW-DF2 made the structures and vibrations, from starts that learned potentials proposed, and r²SCAN+rVV10, optB88-vdW and RPBE are single points on those structures. optB88-vdW is close kin to rev-vdW-DF2, so their agreement shows little. RPBE has no dispersion, so it binds large fragments too weakly, to the slab and to each other. A star marks what is adsorbed. Energies are electronic, with no zero-point energy unless they say so. PET-MAD ran with D3 dispersion. The slab is Al56Ni56, with its lowest 56 atoms held, in a cell of 1.64 nm² by 25 Å, with a dipole correction. Its k-mesh is 2×2 shifted for structures and 3×3 for energies, which are extrapolated from a Gaussian smearing of 0.2 eV. Each energy had a search for lower electronic states. rev-vdW-DF2's also tested for a magnet, and the other methods have spin only where it found one. In a bond or a structure the slab's atoms are marked (s) and the layer's (l), and z is from the slab's highest atom under the layer alone. Atoms count as bonded within 1.22 times the sum of their covalent radii plus 0.1 Å, and hollows of different stacking aren't told apart. Wavenumbers are with the slab held still, so by the reduced mass the stretch of a bond to one of its atoms is too low, by up to about half where that atom is much the lighter. The layer is held still too, so the stretch of a heavy atom's bond to one of its light atoms can be several times too low. The layer's copies are spectators, and whatever the equation names is added to them. Every structure has that same count, which stay whole on the slab but are arranged anew, and its energy is taken against the layer alone, as its own search arranged it, which needn't be the lowest way. What is added can squeeze the spectators into the rest of a small cell, which can cost more than on a wide face at this coverage. Only a metal atom that is added, bare or in a complex, may bond to spectators, and not if one of its ligands is their like. Any other bond to one counts as another species, and so as another step. Whether such a layer would form, or last at a process's temperature, isn't tested here. Each reactant and product is at its lowest found, in a cell of its own with the whole layer. But Ni(tmeda)Cl2* was sought by landing the free molecule, so a lower form may lie behind a barrier. A path may pass through such a form, and the values still count from the given one.", "the_layer_alone_in_rev-vdW-DF2": {"copies_by_their_bonds": {"C to 1 Al": 3, "C to 1 Al and 1 Ni": 2}}, "search": "The learned potential PET-MAD began 18 scans and 40 guesses with the bonds half made, tried tops in 64 further arrangements of the spectators, and refined the lowest. DFT tried 3 of its lowest paths, and a lower one may exist. Moves between sites, of the spectators too, are taken to be faster than the step.", "known_errors": ["Against 15 barriers of small molecules on Ru, Rh, Ir and NiAl, derived from measurements (three are those of functionals that match molecular beams, one of them RPBE), the mean absolute error was 0.41 eV (46% of the mean size) in rev-vdW-DF2, 0.50 (55%) in r²SCAN+rVV10, 0.35 (39%) in optB88-vdW and 0.16 (18%) in RPBE. On average rev-vdW-DF2 put the 7 from the gas 0.56 eV (77%) too low, the 5 splittings on the surface 0.29 eV (31%) too low and the 3 recombinations 0.28 eV (22%) too high. In rev-vdW-DF2, 29 differences between them of over 0.2 eV (0.87 on average) were 58% off, and 86% had the right sign. So rev-vdW-DF2 missed our pass mark (0.2 eV and 25%, with differences under 50% off and 85% right in sign). RPBE met it. Trends between faces are barely tested. No measured case had a halogen, a precursor or a large ligand, or was on Mo or a silicide.", "In all 26 whole reactions that were checked against tabulated enthalpies (of metal halides, carbonyls and RuO₄), all four methods put the way from the gaseous precursor to the film too far uphill, by a mean 1.6 to 1.9 eV a molecule (47% to 57% of the mean size). Their spread doesn't show this error, and how it's shared among the steps is unknown.", "That check is of clean faces. Among spectators only two values were checked, water's binding among O on Ru and CO's barrier to burning among O on Rh (with 0.44 of a layer, against the measured 0.5), and the mean absolute error was 0.18 eV (20% of the mean size) in rev-vdW-DF2, 0.33 (37%) in r²SCAN+rVV10, 0.18 (21%) in optB88-vdW and 0.27 (30%) in RPBE. These are too few for a pass.", "A lower arrangement may exist. A fragment that is no step's reactant has seldom had such a start.", "Of 161 random states and tops on covered faces, a search twice as long from another seed found one lower by over 0.1 eV for 29 (18%), by 1.12 eV at most, and only a higher one for 25. It found one for 1 of the 2 that had none.", "In 14 random cases with no spin in the narrower cells, VASP's r²SCAN+rVV10 gave the saddles' heights over their two ends within 0.008 eV of this program's on average (1.0% of their mean size), and 0.04 eV at worst."], "outcome": "The top is a saddle that was converged on DFT's forces, with a negative curvature along its mode. DFT relaxations from its two sides gave the structures before and after it. Those could stop at 0.05 eV/Å, so either may be a shelf and no true minimum.", "top_above_the_reactants_eV": {"covered": {"rev-vdW-DF2": 2.48, "r²SCAN+rVV10": 2.58, "optB88-vdW": 2.6, "RPBE": 3.67, "range": "1.19 eV, 42% of their mean size (0.12 eV without RPBE)"}, "clean": {"rev-vdW-DF2": 2.16, "r²SCAN+rVV10": 2.26, "optB88-vdW": 2.28, "RPBE": 2.63}}, "top_above_the_free_molecule_eV": {"covered": {"rev-vdW-DF2": 1.24, "r²SCAN+rVV10": 1.71, "optB88-vdW": 1.0, "RPBE": 4.46, "range": "3.46 eV, 165% of their mean size (0.71 eV without RPBE)", "signs": "agree"}, "clean": {"rev-vdW-DF2": 0.55, "r²SCAN+rVV10": 0.82, "optB88-vdW": 0.51, "RPBE": 2.55}}, "rise_of_the_top_from_the_clean_face_eV": {"rev-vdW-DF2": 0.69, "r²SCAN+rVV10": 0.89, "optB88-vdW": 0.49, "RPBE": 1.91, "range": "1.42 eV, 143% of their mean size (0.40 eV without RPBE)", "signs": "agree"}, "rates": {"about": "By transition-state theory, at kT/h over the highest in free energy of the top and the two sides, with no tunnelling, diffusion or count of equivalent paths. Where two fragments meet, a constant is per site, and is to be multiplied by both coverages. The adsorbate's atoms vibrate harmonically on a rigid slab, with imaginary modes and those under 50 cm⁻¹ raised to that, which understates the entropy of what is loosely bound. They leave out the layer's own vibrations and the entropy of its arrangements. The products apart have no energy here, so no rise to them is counted.", "°C": [200, 300, 400], "forward": {"rev-vdW-DF2_zero_point_change_to_the_top_eV": -0.23, "rev-vdW-DF2_prefactor_over_the_top_at_300_°C_per_s": "8.1e+11", "log10_rate_constant_per_s": {"rev-vdW-DF2": [-12.2, -7.9, -4.9], "r²SCAN+rVV10": [-13.2, -8.7, -5.6], "optB88-vdW": [-13.5, -9.0, -5.8], "RPBE": [-24.8, -18.3, -13.8], "range": [12.6, 10.4, 8.9], "range_without_RPBE": [1.3, 1.1, 0.9]}}, "from_the_gas": {"about": "Of an ideal gas that is trapped at every collision, and then either leaves or takes this step, on 15 sites a nm². It assumes a free way to where the path begins, which may be a ready hole in the layer, so the real chance may be orders of magnitude lower.", "collisions_per_site_and_s_at_10_Pa": [5200.0, 4700.0, 4300.0], "log10_chance_per_collision_if_the_way_in_is_free": {"rev-vdW-DF2": [-16.4, -14.3, -12.8], "r²SCAN+rVV10": [-21.4, -18.4, -16.2], "optB88-vdW": [-13.9, -12.2, -11.0], "RPBE": [-50.8, -42.6, -36.9], "range": [36.9, 30.4, 25.9], "range_without_RPBE": [7.5, 6.2, 5.2]}}}, "in_rev-vdW-DF2": {"apart": {"Ni(tmeda)Cl2*": "Cl to 1 Al and 1 Ni; Cl to 1 Al"}, "along_the_path": {"before": {"eV_against_the_top_on_the_structures_mesh": -2.28, "parting_C14–H16_Å": 1.1, "bonded": "Cl to 1 Al and 1 Ni; Cl to 1 Al"}, "top": {"eV_against_the_top_on_the_structures_mesh": 0.0, "parting_C14–H16_Å": 2.04, "bonded": "H to 1 Ni; Cl to 1 Ni; Cl to 1 Al and 1 Ni"}, "after": {"eV_against_the_top_on_the_structures_mesh": -0.82, "parting_C14–H16_Å": 4.84, "bonded": "H to 1 Al and 2 Ni; Cl to 1 Al and 1 Ni; Cl to 1 Al"}}, "at_the_top": {"bonds_to_the_slab_Å": {"H16–Ni(s)": [1.63], "Cl26–Ni(s)": [2.31], "Cl27–Ni(s)": [2.63], "Cl27–Al(s)": [2.68]}, "own_bonds_Å": {"Ni1–N6": 2.13, "C2–N6": 1.48, "N6–C7": 1.48, "N6–C11": 1.51, "C11–C14": 1.48, "Ni1–N17": 1.98, "C14–N17": 1.43, "N17–C18": 1.5, "N17–C22": 1.47, "Ni1–Cl26": 2.22, "Ni1–Cl27": 2.22}, "bader_charge_e": -0.57, "bader_charges_e": {"Ni1": 0.64, "C2": 0.27, "N6": -0.91, "C7": 0.3, "C11": 0.28, "C14": 0.24, "N17": -0.98, "C18": 0.28, "C22": 0.28, "Cl26": -0.55, "Cl27": -0.63}, "work_function_eV": {"the_layer_alone": 4.23, "with_it": 3.52}, "moment_of_the_cell_μB": 0.18, "wavenumbers_cm-1": "339i 50 59 67 75 102 113 123 141 153 167 176 200 203 221 229 236 259 271 277 293 310 348 376 402 422 426 465 486 488 538 649 675 785 822 921 929 952 990 993 1016 1066 1077 1081 1110 1143 1153 1168 1218 1239 1242 1305 1333 1370 1378 1399 1403 1417 1423 1427 1431 1439 1440 1451 1452 1462 2869 2908 2911 2915 2929 2977 2989 2994 3000 3023 3037 3041 3076 3079 3134", "to_the_nearest_spectators_Å": ["H23–H(l) 1.95", "H15–H(l) 2.11", "H12–H(l) 2.17"], "structure_Å": "Ni1 0.00 0.00 2.66; C2 2.73 1.21 2.87; H3 2.97 0.51 2.05; H4 3.66 1.41 3.44; H5 2.34 2.14 2.46; N6 1.74 0.57 3.76; C7 1.46 1.49 4.88; H8 1.04 2.42 4.47; H9 0.73 1.05 5.57; H10 2.38 1.73 5.44; C11 2.33 -0.74 4.20; H12 3.43 -0.73 4.11; H13 2.11 -0.86 5.28; C14 1.73 -1.79 3.36; H15 2.20 -2.77 3.25; H16 1.95 -1.51 1.35; N17 0.30 -1.79 3.44; C18 -0.32 -1.72 4.80; H19 -1.41 -1.67 4.66; H20 -0.05 -2.62 5.38; H21 -0.01 -0.82 5.34; C22 -0.23 -2.97 2.75; H23 -1.30 -2.88 2.62; H24 0.00 -3.87 3.35; H25 0.25 -3.05 1.77; Cl26 -0.20 2.08 1.91; Cl27 -2.05 -0.46 1.94; Ni(s) 1.84 -1.33 -0.26; Ni(s) -0.47 2.03 -0.38; Al(s) -0.52 -0.53 -0.26; Ni(s) -2.95 0.33 -0.40; H(l) -2.87 -4.03 2.49; H(l) 3.78 -3.16 1.91; H(l) 5.49 -0.82 4.77"}}, "notes": ["Each method takes the free molecule at its own lowest spin, with 0 unpaired electrons in rev-vdW-DF2, but 2 in r²SCAN+rVV10 and 2 in RPBE. On the surface they all began from rev-vdW-DF2's spin, so one that favours another may bind it too weakly, by up to several tenths of an eV.", "In RPBE the reactant lies above the free molecule at this structure, so barriers and rates from that state mean little there."], "run_times": ["a search for a fragment's layers with the learned potential PET-MAD (255 atoms): 14,221 s on 16 vCPUs (Intel Xeon).", "anneals by molecular dynamics, and relaxations with a learned potential, and not DFT (177 atoms): 69 s on one shared H100.", "relaxations with a learned potential, and not DFT (177 atoms): 2 s on one shared H100.", "rev-vdW-DF2 relaxation of a slab in our DFT code, 5 runs (177 atoms): 390 to 744 s each on 16 vCPUs (AMD EPYC, Intel Xeon).", "rev-vdW-DF2 single point on a slab in our DFT code, with a search for lower electronic states, 2 runs (177 atoms): 90 to 1,154 s each on 16 vCPUs (Intel Xeon).", "a search for a fragment's poses with the learned potential PET-MAD (139 atoms): 612 s on 16 vCPUs (AMD EPYC).", "a search for a step's saddles with the learned potential PET-MAD, 2 runs (139 to 204 atoms): 3,476 to 4,018 s each on 16 vCPUs (AMD EPYC, Intel Xeon).", "a search for a fragment's poses among spectators with the learned potential PET-MAD (204 atoms): 826 s on 16 vCPUs (AMD EPYC).", "rev-vdW-DF2 search for a saddle and its ends in our DFT code, with the learned potential PET-MAD choosing the steps (204 atoms): 3,932 s on 16 vCPUs (Intel Xeon).", "r²SCAN+rVV10 single point on a slab in our DFT code, with a search for lower electronic states (177 atoms): 578 s on 16 vCPUs (Intel Xeon).", "optB88-vdW single point on a slab in our DFT code, with a search for lower electronic states (177 atoms): 169 s on 16 vCPUs (Intel Xeon).", "RPBE single point on a slab in our DFT code, with a search for lower electronic states (177 atoms): 93 s on 16 vCPUs (AMD EPYC).", "rev-vdW-DF2 single point on a slab in our DFT code, with a search for lower electronic states (204 atoms): 712 s on 32 vCPUs (AMD EPYC).", "r²SCAN+rVV10 single point on a slab in our DFT code, with a search for lower electronic states (204 atoms): 323 s on 32 vCPUs (AMD EPYC).", "optB88-vdW single point on a slab in our DFT code, with a search for lower electronic states (204 atoms): 374 s on 32 vCPUs (AMD EPYC).", "RPBE single point on a slab in our DFT code, with a search for lower electronic states (204 atoms): 256 s on 32 vCPUs (Intel Xeon).", "rev-vdW-DF2 force constants of an adsorbate by finite differences in our DFT code, 5 runs (204 atoms): 819 to 1,928 s each on 16 vCPUs (AMD EPYC, Intel Xeon)."]}